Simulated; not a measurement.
{"formula": "SrO2", "space_group": "I4/mmm", "property": "relaxed structure and ground state", "method": {"name": "r²SCAN", "program": "ABINIT 10.8.3", "in_general": "The crystal is relaxed with density functional theory in ABINIT, a plane-wave PAW code, using r²SCAN, a meta-GGA functional, with spin. DFT starts from a learned potential's guess (PET-MAD or PET-OMat) where that lies near the starting structure, and from the starting structure too where the guess goes far. A few collinear magnetic orders are tried wherever a moment survives, and the relaxation keeps the starting symmetry unless such an order lowers it. All this is at 0 K, for perfectly ordered crystals, without zero-point energy, spin–orbit coupling, a Hubbard U or long-range dispersion forces. ABINIT's PAW files are the JTH set, which was made with PBE.", "caveats": ["With this program's PAW files, the formation energies of some oxides, nitrides and fluorides lay 0.04 to 0.07 eV per atom from another program's in tests."]}, "values": {"volume_Å3_per_atom": 13.89, "density_g_per_cm3": 4.77, "formation_energy_eV_per_atom": -2.096, "band_gap_eV": 3.47, "least_direct_gap_eV": 3.47, "magnetic_order": "none"}, "structure": {"cell": {"a": 3.538, "c": 6.661}, "sites": [["Sr", "2a", 0, 0, 0], ["O", "4e", 0, 0, 0.3884]], "relaxed_in": "r²SCAN", "starting_structure": "a measured one from the Crystallography Open Database", "before_relaxation": {"space_group": "I4/mmm", "cell": {"a": 3.55, "c": 6.55}, "sites": [["Sr", "2a", 0, 0, 0], ["O", "4e", 0, 0, 0.397]]}}, "measured": ["Measured at an unlisted temperature: a = 3.550 Å and c = 6.550 Å (Zeitschrift für Kristallographie 92, 344, 1935; COD 1010114). Cells that old were often given in kX units, and so may be 0.2% too short. The relaxed volume is 1.0% larger. In the measured cell, the relaxed fractional coordinates put every atom within 0.06 Å of its measured place."], "notes_on_the_results": {"notes": ["Relaxed SrO₂: space group I4/mmm, 3 atoms in the primitive cell, 13.89 Å³ per atom, 4.77 g/cm³", "Neighbours: Sr has 10 O (2 at 2.59 and 8 at 2.61 Å). O has 1 O at 1.49 Å and 5 Sr (1 at 2.59 and 4 at 2.61 Å). The shortest Sr–Sr distance is 3.54 Å.", "Formation energy: −2.096 eV per atom, from fcc Sr (space group Fm-3m, ferromagnetic in r²SCAN, unlike the real metal; the moments lower it by about 8 meV per atom) and O₂ molecules.", "Magnetism: no moments survive from a start with parallel spins.", "Band gap (r²SCAN): 3.47 eV, direct, at the zone-boundary point k = (0, 0, 1). Here k is in the reciprocal axes of the conventional cell."]}, "run_times": {"this_calculation": ["ABINIT, r²SCAN single point, 2 runs (3 atoms): 30 s (432 k-points) and 34 s (5×5×5 k-mesh, spin-polarised, light settings) on 16 vCPUs (Intel Xeon).", "The learned potential PET-OMat, finite-difference Hessian to precondition DFT's relaxation (3 atoms): 9 s on 4 vCPUs (Intel Xeon).", "ABINIT, r²SCAN relaxation (3 atoms, 5×5×5 k-mesh, 2 steps): 44 s on 16 vCPUs (Intel Xeon).", "ABINIT, r²SCAN single point with band energies (3 atoms, 200 k-points, bands at 117 k-points): 39 s on 16 vCPUs (Intel Xeon).", "Together these used 40 vCPU-minutes."]}}